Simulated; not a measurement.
{"material": "amorphous Nb₀.₆Si₀.₄O₂.₃ on monolayer MoTe₂", "family": "amorphous insulators on monolayer channels", "design": {"channel": "MoTe2", "host": "Nb", "guest": "Si", "share": 0.4, "nitrogen": 0}, "what": "one cell of amorphous Nb₀.₆Si₀.₄O₂.₃", "formula": "Nb18O69Si12", "method": "Quenched from the melt with the learned potential PET-MAD, which also gave the vibrations, and relaxed with its cell in r²SCAN (our DFT code). The gap with vibrations is from one snapshot, so its difference from the gap at rest is noisy. A gap is at Γ. It passes over one filled level for every 20 anions, and up to as many empty ones that are spread over fewer than ten atoms. The number of empty levels that are passed over is 0 in r²SCAN, 0 in HSE06, and in dielectric-dependent PBE0 0 at rest and 1 in the snapshot. So those four gaps may not all end on the same level. With no empty level passed over in each, and the same filled ones, the gaps would be 3.55, 4.61, 6.08 and 5.90 eV. Our DFT code is version 0.2.0, and VASP is version 6.6.1, in our patched build r10. PET-MAD gives forces in two ways, as the gradient of its energy and by a quicker direct prediction, which needn't agree with it. This cell was quenched with the gradient, and the glasses in the method's own check against measurements with the direct forces. The optical permittivity is from r²SCAN in VASP.", "check_against_measurements": {"summary": "This method failed its check, against 20 barriers for holes by photoemission on MoS₂ and WS₂ of one or more layers. A change of insulator was 1.31 eV off (root mean square), where 0.5 was allowed and predicting no change gives 1.28. The values were 1.0 eV off, and the worst, one each of TiO₂ and ZnO, 2.5 eV. Three changes of channel on silica were 0.95 eV off, against 0.57. Six conduction edges by internal photoemission were from 0.4 eV too low to 1.4 eV too high. These figures are from before hydrogen was tethered to the anions in the melt. The channel's gap, which the barrier for electrons subtracts, is unchecked, as are the density, the permittivity and the bonds.", "properties": {}}, "caveats": ["By our own rule, a cell is partly crystallised if its cations' strongest Bragg peak is over half a perfect crystal's. Glassy ones have 0.15 to 0.4 of it, and some lie between.", "The hybrid's gaps of these glasses can miss those of real films by about 2 eV either way. Silica's is 9.9 eV against a measured 8.9 (Afanas'ev and Stesmans, 2000)."], "quench_ps": 13.8, "partly_crystallised": false, "density_g_cm3": 3.114, "optical_permittivity_zz": 3.078, "gap_ev": {"r2scan": 3.553, "hse06": 4.607, "dielectric_dependent_pbe0": 6.077, "dielectric_dependent_pbe0_with_vibrations": 6.053}, "cations": {"Nb": {"anions_around": 5.222, "median_bond_angstrom": 1.931}, "Si": {"anions_around": 4.0, "median_bond_angstrom": 1.623}}, "largest_force_left_ev_angstrom": 0.042, "structure_from_learned_potential": {"lattice_angstrom": [[11.938, 0.0, 0.0], [0.0, 11.938, 0.0], [0.0, 0.0, 11.938]], "sites_fractional": [["Nb", 0.8221, 0.8241, 0.3144], ["O", 0.8324, 0.9094, 0.9175], ["O", 0.1761, 0.8787, 0.1849], ["O", 0.5345, 0.018, 0.6887], ["Nb", 0.7422, 0.7757, 0.8679], ["Si", 0.588, 0.1179, 0.6149], ["Si", 0.2492, 0.3777, 0.0869], ["Nb", 0.3529, 0.6242, 0.9713], ["O", 0.5588, 0.6359, 0.1545], ["O", 0.1632, 0.8563, 0.8437], ["O", 0.8147, 0.3265, 0.6195], ["Si", 0.7046, 0.3809, 0.2441], ["O", 0.2913, 0.6131, 0.8286], ["O", 0.4333, 0.4885, 0.291], ["O", 0.8951, 0.5376, 0.8628], ["Si", 0.1219, 0.7796, 0.9455], ["Si", 0.4626, 0.6143, 0.251], ["O", 0.5321, 0.1393, 0.4965], ["Nb", 0.0257, 0.9817, 0.5056], ["O", 0.7495, 0.5088, 0.2615], ["O", 0.7136, 0.3256, 0.3696], ["O", 0.9704, 0.4804, 0.2778], ["O", 0.5725, 0.2313, 0.6873], ["O", 0.5691, 0.9469, 0.0028], ["O", 0.364, 0.0296, 0.3655], ["Nb", 0.3042, 0.8964, 0.4886], ["O", 0.6751, 0.6309, 0.8501], ["O", 0.8906, 0.9094, 0.195], ["Si", 0.9609, 0.6389, 0.7997], ["Nb", 0.1674, 0.5164, 0.771], ["Nb", 0.9139, 0.9558, 0.0425], ["O", 0.3661, 0.3367, 0.1404], ["O", 0.8782, 0.3428, 0.9553], ["O", 0.4535, 0.7561, 0.9869], ["Nb", 0.7408, 0.4118, 0.5048], ["Nb", 0.5682, 0.8369, 0.3674], ["O", 0.0783, 0.4219, 0.8681], ["Nb", 0.5127, 0.9617, 0.8351], ["O", 0.9668, 0.129, 0.5273], ["O", 0.871, 0.7352, 0.7748], ["Nb", 0.2185, 0.7484, 0.2256], ["O", 0.4874, 0.8527, 0.2142], ["O", 0.0663, 0.9416, 0.6486], ["O", 0.1818, 0.087, 0.8087], ["O", 0.6643, 0.2537, 0.9759], ["O", 0.0589, 0.6715, 0.89], ["Si", 0.6209, 0.5223, 0.9087], ["O", 0.1541, 0.97, 0.43], ["O", 0.3527, 0.657, 0.1787], ["O", 0.7094, 0.7627, 0.0194], ["O", 0.4923, 0.5445, 0.9485], ["O", 0.4604, 0.8673, 0.4846], ["Si", 0.864, 0.5485, 0.324], ["O", 0.1031, 0.6358, 0.2075], ["O", 0.9166, 0.8988, 0.4294], ["Si", 0.964, 0.4479, 0.939], ["Nb", 0.546, 0.2793, 0.8359], ["O", 0.7099, 0.813, 0.4348], ["O", 0.7824, 0.3201, 0.1508], ["O", 0.5999, 0.994, 0.346], ["O", 0.2897, 0.0234, 0.6014], ["O", 0.0254, 0.845, 0.0165], ["O", 0.5478, 0.1228, 0.1748], ["O", 0.223, 0.727, 0.0205], ["O", 0.2599, 0.0481, 0.0279], ["O", 0.2577, 0.8205, 0.6142], ["Si", 0.0607, 0.5096, 0.18], ["O", 0.8449, 0.5228, 0.4564], ["Nb", 0.4877, 0.1084, 0.3458], ["Nb", 0.2189, 0.9529, 0.7241], ["O", 0.2759, 0.4907, 0.0153], ["Nb", 0.8567, 0.1741, 0.6355], ["O", 0.0403, 0.5895, 0.6994], ["Nb", 0.5646, 0.7855, 0.0973], ["O", 0.2243, 0.4328, 0.6717], ["O", 0.9962, 0.4993, 0.0604], ["O", 0.4084, 0.3093, 0.8617], ["Si", 0.4531, 0.3644, 0.2402], ["O", 0.7017, 0.4705, 0.0071], ["O", 0.5807, 0.3711, 0.193], ["Si", 0.7583, 0.3469, 0.0194], ["O", 0.1607, 0.4176, 0.1832], ["O", 0.5054, 0.6856, 0.3569], ["O", 0.6171, 0.42, 0.8193], ["O", 0.8831, 0.6817, 0.3053], ["O", 0.7694, 0.0583, 0.074], ["O", 0.6893, 0.8154, 0.23], ["O", 0.9013, 0.1488, 0.7692], ["Nb", 0.6243, 0.0945, 0.0473], ["O", 0.7228, 0.0942, 0.6049], ["O", 0.1928, 0.2774, 0.0142], ["Nb", 0.1611, 0.1272, 0.9633], ["O", 0.2618, 0.7812, 0.376], ["O", 0.013, 0.0755, 0.0151], ["O", 0.5417, 0.1139, 0.8912], ["O", 0.4448, 0.2645, 0.3288], ["O", 0.3679, 0.9297, 0.8125], ["O", 0.623, 0.8492, 0.7999], ["O", 0.6215, 0.4727, 0.5525]]}, "structure_after_r2scan": {"lattice_angstrom": [[11.453, -0.373, -0.523], [-0.373, 12.535, -0.138], [-0.523, -0.138, 11.601]], "sites_fractional": [["Nb", 0.8068, 0.838, 0.2978], ["O", 0.8051, 0.8912, 0.9018], ["O", 0.2028, 0.8729, 0.1253], ["O", 0.5742, 0.0092, 0.6827], ["Nb", 0.7149, 0.748, 0.8595], ["Si", 0.6115, 0.1266, 0.6343], ["Si", 0.2366, 0.377, 0.0964], ["Nb", 0.3372, 0.5973, 0.9663], ["O", 0.5729, 0.6531, 0.1826], ["O", 0.163, 0.8557, 0.8365], ["O", 0.902, 0.347, 0.6412], ["Si", 0.7317, 0.3946, 0.2718], ["O", 0.2704, 0.5801, 0.81], ["O", 0.4584, 0.484, 0.2979], ["O", 0.8732, 0.5381, 0.8691], ["Si", 0.1158, 0.7659, 0.9192], ["Si", 0.4609, 0.6042, 0.2507], ["O", 0.5914, 0.1403, 0.4968], ["Nb", 0.01, 0.0042, 0.5], ["O", 0.7577, 0.5224, 0.2608], ["O", 0.7705, 0.371, 0.4067], ["O", 0.9876, 0.5221, 0.2808], ["O", 0.5314, 0.2094, 0.6946], ["O", 0.568, 0.9341, 0.9987], ["O", 0.3662, 0.0447, 0.3834], ["Nb", 0.2933, 0.9126, 0.4842], ["O", 0.6505, 0.604, 0.8513], ["O", 0.9033, 0.8977, 0.1793], ["Si", 0.9231, 0.6223, 0.7789], ["Nb", 0.1264, 0.5062, 0.7425], ["Nb", 0.9185, 0.9294, 0.0247], ["O", 0.3636, 0.3406, 0.1474], ["O", 0.8681, 0.3487, 0.9638], ["O", 0.4488, 0.7324, 0.9734], ["Nb", 0.831, 0.4581, 0.5461], ["Nb", 0.5363, 0.8305, 0.3701], ["O", 0.0537, 0.4246, 0.8555], ["Nb", 0.529, 0.9485, 0.8224], ["O", 0.9748, 0.1452, 0.5404], ["O", 0.8347, 0.7147, 0.7588], ["Nb", 0.2595, 0.7671, 0.1963], ["O", 0.4462, 0.8275, 0.2023], ["O", 0.0457, 0.9514, 0.6432], ["O", 0.195, 0.0804, 0.8119], ["O", 0.6594, 0.2463, 0.9998], ["O", 0.054, 0.6671, 0.8321], ["Si", 0.6041, 0.4998, 0.9178], ["O", 0.1339, 0.9841, 0.4222], ["O", 0.3532, 0.6217, 0.1512], ["O", 0.7011, 0.746, 0.0191], ["O", 0.48, 0.526, 0.9644], ["O", 0.4515, 0.8657, 0.4967], ["Si", 0.8774, 0.5833, 0.3198], ["O", 0.1366, 0.6533, 0.2003], ["O", 0.8769, 0.9352, 0.4166], ["Si", 0.9526, 0.453, 0.9399], ["Nb", 0.5276, 0.2522, 0.8518], ["O", 0.6888, 0.7895, 0.4072], ["O", 0.8034, 0.3348, 0.1757], ["O", 0.5746, 0.9763, 0.3524], ["O", 0.2906, 0.0282, 0.607], ["O", 0.0092, 0.8123, 0.9861], ["O", 0.5652, 0.1128, 0.1888], ["O", 0.2173, 0.7054, 0.994], ["O", 0.269, 0.087, 0.0444], ["O", 0.2293, 0.8347, 0.5967], ["Si", 0.0799, 0.5327, 0.1837], ["O", 0.8799, 0.578, 0.458], ["Nb", 0.4997, 0.112, 0.3524], ["Nb", 0.2118, 0.9569, 0.7228], ["O", 0.2561, 0.4693, 0.0025], ["Nb", 0.9093, 0.204, 0.6725], ["O", 0.9666, 0.554, 0.6701], ["Nb", 0.5584, 0.7791, 0.0922], ["O", 0.1655, 0.4218, 0.6387], ["O", 0.0071, 0.5139, 0.0571], ["O", 0.3864, 0.256, 0.8889], ["Si", 0.4644, 0.36, 0.2542], ["O", 0.6951, 0.4598, 0.0218], ["O", 0.5989, 0.3581, 0.2225], ["Si", 0.7559, 0.3465, 0.0407], ["O", 0.1686, 0.4356, 0.196], ["O", 0.4537, 0.685, 0.359], ["O", 0.5838, 0.3959, 0.8319], ["O", 0.8762, 0.7077, 0.2847], ["O", 0.7836, 0.0505, 0.069], ["O", 0.6754, 0.8684, 0.2038], ["O", 0.9942, 0.186, 0.802], ["Nb", 0.6338, 0.0806, 0.0553], ["O", 0.7509, 0.1496, 0.6776], ["O", 0.1584, 0.278, 0.0305], ["Nb", 0.1567, 0.1357, 0.9609], ["O", 0.256, 0.8199, 0.3501], ["O", 0.0213, 0.0451, 0.0008], ["O", 0.5617, 0.0962, 0.8904], ["O", 0.4508, 0.2593, 0.3374], ["O", 0.3752, 0.9285, 0.8], ["O", 0.5907, 0.8138, 0.7854], ["O", 0.7134, 0.4947, 0.6127]]}, "run_times": ["r²SCAN and HSE06 on the channel in our DFT code, 2 runs (3 to 12 atoms): 17 to 235 s each on 16 vCPUs (AMD EPYC, Intel Xeon).", "melt and quench of the film with PET-MAD, 16 runs (154 atoms): 963 to 2,609 s each on 4 vCPUs (AMD EPYC, Intel Xeon).", "relaxation of the sheet on the film with PET-MAD and D3, 16 runs (190 atoms): 459 to 737 s each on 4 vCPUs (AMD EPYC).", "r²SCAN+rVV10 relaxation of the stack in our DFT code, 16 runs (190 atoms): 121 to 253 s each on 16 vCPUs (AMD EPYC, Intel Xeon).", "melt, quench and vibrations of the glass with PET-MAD, on its energy's gradient, 6 runs (99 atoms): 3,130 to 3,443 s each on 4 vCPUs (AMD EPYC).", "r²SCAN relaxation of the glass in our DFT code, 6 runs (99 atoms): 164 to 548 s each on 16 vCPUs (AMD EPYC, Intel Xeon).", "levels of the glass in our DFT code, once with HSE06 and twice with dielectric-dependent PBE0, 6 runs (99 atoms): 202 to 544 s each on 16 vCPUs (AMD EPYC, Intel Xeon)."]}